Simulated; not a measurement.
{"formula": "C3H6ClNO", "space_group": "P2_1/c", "property": "relaxed structure and formation energy", "method": {"name": "r²SCAN+rVV10", "program": "dft", "known_error": "On molecular and organic crystals with hydrogen in our tests, none with a Hubbard U, it put 14 formation energies 0.1 eV per atom below their measured enthalpies, and made volumes 5% too small, on average. Its competing phases and elements may have used any of our builds. Put on one zero, their energies agreed within 0.13 meV per atom in nine of ten, but about one magnetic run in fifty ended in another state."}, "notes": ["The hull is built from a list of measured and predicted phases of these elements, in the same method. Most of those were relaxed by a learned potential and then loosely by DFT, which in a few left the potential's cell as it was.", "The formation energy leaves out zero-point energy, which matters with so much hydrogen, and in our tests those of compounds rich in N–H bonds lay 0.06 to 0.19 eV per atom below their measured enthalpies.", "The cohesive energy is relative to free atoms, and not to free molecules.", "An organic compound can lie far above the hull and still keep, since its bonds change only over high barriers.", "The groups are judged by their atoms' distances, and leave out bonds to metals.", "A label such as C1 counts that element's sites, in the structure's order.", "The formation energy is relative to graphite, H₂ molecules, O₂ molecules, N₂ molecules and Cl₂ molecules.", "In a crystal of molecules, the gap in r²SCAN+rVV10 was typically 35 to 45% narrower than by G₀W₀ in our tests."], "caution": "Some of these results are doubtful; see the notes after them.", "values": {"formation_energy_eV_per_atom": -0.421, "energy_above_hull_meV_per_atom": 199, "cohesive_energy_eV_per_atom": 4.26, "band_gap_eV": 5.24, "gap_is_direct": false, "least_direct_gap_eV": 5.26, "density_g_per_cm3": 1.52, "volume_Å3_per_atom": 9.76, "magnetic_order": "none", "covalent_groups_of_non_metals_per_formula_unit": {"C3H6ClNO": 1}, "dimensions_of_bonding": 0, "is_polar": false, "nearest_neighbours_Å": {"H–N": 1.02, "C–H": 1.09, "C–O": 1.25, "C–Cl": 1.81}, "neighbours": {"C1": "2 H at 1.09 Å (109° apart), 1 C at 1.51 Å and 1 Cl at 1.81 Å (C–C–Cl 111°)", "C2": "2 H at 1.09 and 1.10 Å (107° apart) and 2 C at 1.51 Å (C–C–C 112°)", "C3": "1 O at 1.25 Å, 1 N at 1.32 Å (O–C–N 123°) and 1 C at 1.51 Å", "H1, H2, H3 and H4": "1 C at 1.09 to 1.10 Å", "H5 and H6": "1 N at 1.02 to 1.03 Å, facing 1 O at 1.84 to 1.86 Å (N–H···O 171 to 177°)", "O": "1 C at 1.25 Å", "N": "2 H at 1.02 and 1.03 Å (119° apart) and 1 C at 1.32 Å", "Cl": "1 C at 1.81 Å"}, "lowest_mixture_of_other_formulas": [{"formula": "NH4Cl", "space_group": "P-43m", "share_of_atoms": 0.5, "formation_energy_eV_per_atom": -0.706, "structure_is_from": "the Materials Project"}, {"formula": "H2O", "space_group": "R-3", "share_of_atoms": 0.25, "formation_energy_eV_per_atom": -1.067, "structure_is_from": "the Materials Project"}, {"formula": "C", "share_of_atoms": 0.25}], "energy_above_that_mixture_meV_per_atom": 199}, "measured": ["Measured at 296 K: a = 6.880 Å, b = 8.201 Å, c = 9.298 Å and β = 105.59° (Sakamoto et al., Acta Crystallographica C, 2000; COD 2011356). The relaxed volume is 7.3% smaller. In the measured cell, the relaxed fractional coordinates put every atom but H within 0.10 Å of its measured place, and every H within 0.27 Å. A measured place of H is often rough, above all where it was found with X-rays, which hardly see H and put it too near the atom that it is bonded to.", "Measured: volume 10.53 Å³/atom (296 K, diffraction).", "Measured: volume 10.09 Å³/atom (173 K, diffraction)."], "structure": {"cell": {"a": 6.554, "b": 8.093, "c": 9.057, "beta": 102.72}, "sites": [["C", "4e", 0.0297, 0.1316, 0.3016], ["C", "4e", 0.2402, 0.1156, 0.4091], ["C", "4e", 0.3495, 0.2196, 0.9409], ["H", "4e", 0.0491, 0.5134, 0.2232], ["H", "4e", 0.0406, 0.1916, 0.1962], ["H", "4e", 0.2266, 0.0548, 0.5141], ["H", "4e", 0.337, 0.0356, 0.3542], ["H", "4e", 0.4141, 0.2632, 0.1686], ["H", "4e", 0.4875, 0.5763, 0.3874], ["O", "4e", 0.3595, 0.1238, 0.8344], ["N", "4e", 0.4336, 0.1852, 0.0843], ["Cl", "4e", 0.1437, 0.7404, 0.6162]], "relaxed_in": "r²SCAN+rVV10", "before_relaxation": {"source": "a measured one from the Crystallography Open Database", "space_group": "P2_1/c", "cell": {"a": 6.88, "b": 8.201, "c": 9.298, "beta": 105.59}, "sites": [["C", "4e", 0.0272, 0.1389, 0.3082], ["C", "4e", 0.2344, 0.1204, 0.4162], ["C", "4e", 0.3467, 0.2198, 0.9452], ["H", "4e", 0.037, 0.538, 0.217], ["H", "4e", 0.038, 0.198, 0.214], ["H", "4e", 0.23, 0.069, 0.507], ["H", "4e", 0.31, 0.044, 0.368], ["H", "4e", 0.409, 0.249, 0.152], ["H", "4e", 0.496, 0.598, 0.388], ["O", "4e", 0.358, 0.1309, 0.8408], ["N", "4e", 0.4319, 0.1839, 0.0865], ["Cl", "4e", 0.1304, 0.7361, 0.6117]]}}, "notes_on_the_results": {"notes": ["DFT reaches this structure both by itself and after a learned potential has taken the relaxation's first steps. No distortion of lower symmetry was looked for, except any that an order of spins or orbitals brings, so the crystal may be unstable against one.", "Its volume ends 7% smaller than in the measured structure from which it began. The calculation leaves out thermal and zero-point expansion.", "The strongest bonds, judged by their lengths, form separate C₃H₆ONCl groups, and the shortest contact between those is H–O at 1.84 Å. Between atoms other than H it is O–N at 2.86 Å.", "Learned potentials relaxed some other structures of this formula and put them higher, and DFT didn't calculate them, so one may still be lower.", "The relaxed crystal is itself among the listed phases, and the Materials Project or the COD lists a sample in its space group.", "No moments survive from a start with parallel spins.", "The band gap is indirect, from the zone-boundary point k = (0.5, 0.5, −0.5) to the zone-boundary point k = (0.5, 0, 0). The least direct gap lies at the zone-boundary point k = (0.5, 0, 0). Here k is in the reciprocal axes of the conventional cell."]}, "run_times": {"relaxation_and_ground_state": ["The learned potential PET-MAD, first guess at the structure, which DFT may not use (48 atoms): 22 s on 4 vCPUs (AMD EPYC).", "r²SCAN+rVV10 single point, 2 runs (48 atoms, 24 k-points, spin-polarised): 12 s each on 16 vCPUs (AMD EPYC).", "r²SCAN+rVV10 relaxation, 4 runs (48 atoms): from 13 s (18 k-points, 8 steps) to 26 s (24 k-points, 13 steps) on 16 vCPUs (AMD EPYC), summing to 68 s.", "r²SCAN+rVV10 single point with band energies, 2 runs (48 atoms, 24 k-points): 12 s (bands at 49 k-points) and 15 s (bands at 71 k-points) on 16 vCPUs (AMD EPYC).", "Together these used 33 vCPU-minutes."]}}